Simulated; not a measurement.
{"material": "amorphous SiO₂/largely crystalline HfO₂ with an oxide layer of 75% Hg and 25% Ta", "family": "dipole layers between amorphous silica and largely crystalline hafnia", "design": {"dopant": "Hg", "codopant": "Ta", "share": 25}, "added_cations_1e14_per_cm2": {"Hg": 5.44, "Ta": 1.81}, "method": "Learned potentials made this structure. NEP89 quenched the two films, and PET-MAD relaxed them, and then, with every mass set to 25 u, melted the middle of the stack at 5000 K, held it at 3200 K for 4.5 ps, cooled it to 1400 K in 9 ps and then to 100 K, and relaxed it. r²SCAN at 500 eV (PAW, Γ point, dipole correction) then relaxed it for up to 12 steps, towards 0.12 eV/Å. Atoms tagged 0 stayed where the potentials put them, and those tagged 2 moved as one body. The undoped stacks' and crystalline oxides' values were calculated beforehand in the DFT code, with the same PAW files. A threshold shift is the vacuum step of a blank, which is the same stack with a layer of HfO₂, less this stack's.", "check_against_measurements": "This method missed its check: for six elements, differences between mean shifts were 0.32 V off, where 0.25 was allowed and predicting no change gives 0.44. That supports a large change's direction, and not its size. The other quantities are unchecked. No measured shift was compared for Hg.", "limits": "There is no silicon channel, gate metal or fixed charge, and the layer was put at the interface by hand. The potentials have no explicit long-range electrostatics. PET-MAD's energies favour large dipoles more than r²SCAN's do, so it probably exaggerates differences between layers. The slab's free faces can set its gap. The melt's height is fixed by an assumed volume for each oxide, which the added thickness mostly repeats.", "note": "This is one small glass. Its step scatters from glass to glass by 0.6 to 1.2 V, depending on the layer, so only the mean of many is a prediction. A state's shares are as the DFT code divides it among the atoms, and another division would give other shares.", "zero_of_the_shifts": "The blank only adds HfO₂ to HfO₂, which should shift nothing, yet its vacuum step lies 0.26 ± 0.05 V from that of the stack with no layer, for an unknown cause. So the zero of these shifts is unsure by about that much, and those from the blank were mostly more negative than the measured ones.", "left_out_of_the_mean_because": "the gap was under 0.2 eV", "r2SCAN": {"vacuum_step_hafnia_less_silica_eV": -1.56, "slab_gap_eV": 0.031, "highest_filled_state_shares": {"O": 0.95, "Si": 0.05, "Hf": 0.0, "Ta": 0.0, "Hg": 0.0}, "lowest_empty_state_shares": {"O": 0.9, "Si": 0.0, "Hf": 0.03, "Ta": 0.0, "Hg": 0.07}, "threshold_shift_V": 0.763, "largest_force_left_eV_per_angstrom": 0.174, "dopants": {"Hg": {"effective_coordination_number": 1.84, "oxygen_bond_angstrom": 2.057, "share_of_its_oxygens_on_Si": 0.44, "share_of_its_oxygens_on_Hf": 0.33}, "Ta": {"effective_coordination_number": 5.33, "oxygen_bond_angstrom": 1.94, "share_of_its_oxygens_on_Si": 0.18, "share_of_its_oxygens_on_Hf": 0.64}}, "Si_O_Si_bridges": 45, "oxygens_on_one_Si": 7, "O_O_bonds": 0}, "structure_from_the_learned_potentials": {"cell_angstrom": [10.5, 10.5, 29.0], "elements": "O Si O O Si O O O Si O O O Si Si O O Si O O Si Si Si O O O O O O O Si Si O O Si O Si Si O Si O O O O O O O Si O O Si O Si O Si O Si O O O Si O O O Si O O Si Si O O O O O O Hf O O Hf O Hf O Hf O O Hf O O O O O O Hf O O Hf Hf O O Hf O Hf O O O O O O Hf Hf Hf O Hf O Hf Hf O Hf O O O O Hf O O O Hf Hf O O Hf O O O Hf O O Hf O O O Hf O O O O O Ta O O Hg Hg Hg O O Hg O Hg O O Hg Ta O O", "tags": "1110100111100111100000000110110111001101000010001111101001101001000010112221222212112121221121211111221121111122211211221122122112221211122212211111111111111111111", "positions_angstrom": [[8.583, 5.129, 18.207], [0.014, 9.815, 14.955], [5.964, 6.153, 9.125], [5.727, 4.44, 7.323], [3.05, 8.559, 11.036], [9.86, 3.636, 5.924], [4.069, 10.345, 7.662], [7.653, 7.551, 10.362], [1.959, 0.798, 10.63], [6.889, 3.844, 9.683], [3.28, 5.026, 16.544], [3.89, 1.062, 5.32], [5.192, 7.603, 6.108], [7.113, 1.498, 12.577], [0.911, 5.025, 9.988], [3.28, 5.67, 9.018], [1.75, 6.213, 9.27], [2.062, 2.992, 5.672], [9.553, 6.292, 6.082], [6.739, 4.906, 8.481], [4.602, 10.347, 6.117], [10.162, 10.208, 6.549], [0.714, 2.523, 7.86], [4.682, 3.587, 5.235], [3.867, 2.398, 7.578], [10.297, 0.463, 16.07], [2.994, 1.603, 11.649], [0.279, 1.008, 5.752], [8.875, 2.261, 8.915], [8.466, 8.63, 9.453], [3.622, 2.554, 5.959], [1.876, 7.488, 10.247], [5.475, 1.572, 12.524], [8.815, 9.575, 12.373], [6.201, 0.14, 6.284], [4.479, 6.776, 8.951], [8.155, 6.851, 11.751], [0.491, 1.464, 10.358], [4.22, 1.172, 8.604], [2.709, 0.975, 9.231], [7.399, 4.626, 5.347], [4.439, 8.884, 5.41], [8.222, 4.952, 7.794], [5.248, 6.187, 5.313], [5.142, 1.334, 9.906], [1.017, 6.368, 7.789], [5.783, 4.693, 5.731], [9.318, 7.638, 8.417], [9.657, 6.291, 11.512], [10.423, 4.891, 11.261], [4.27, 9.826, 11.426], [4.486, 0.899, 11.413], [1.842, 9.751, 11.045], [8.778, 4.847, 6.248], [7.51, 10.451, 12.778], [7.301, 9.563, 6.787], [8.658, 9.953, 6.008], [0.742, 4.366, 12.533], [3.074, 7.913, 12.623], [10.303, 7.266, 7.173], [7.654, 1.816, 11.11], [10.142, 0.188, 8.104], [4.367, 7.405, 7.478], [8.165, 2.978, 10.164], [7.586, 9.566, 8.39], [0.325, 8.695, 6.519], [10.347, 1.604, 8.871], [0.586, 2.57, 6.244], [9.241, 3.843, 10.954], [6.732, 8.081, 6.385], [9.096, 9.55, 10.719], [4.29, 7.856, 10.121], [8.671, 9.313, 21.75], [5.172, 6.591, 21.949], [1.672, 8.065, 23.335], [5.548, 7.708, 17.892], [3.413, 1.669, 23.759], [10.418, 0.228, 22.229], [5.165, 4.061, 21.753], [10.418, 5.477, 22.236], [10.055, 8.323, 15.378], [5.174, 8.064, 23.34], [3.579, 7.895, 19.473], [8.521, 10.321, 18.099], [6.919, 0.227, 22.236], [4.483, 9.963, 14.337], [6.917, 1.666, 23.764], [6.914, 5.288, 20.126], [10.422, 9.36, 23.702], [1.669, 6.59, 21.947], [10.35, 10.435, 19.988], [8.731, 3.702, 19.652], [1.668, 1.341, 21.943], [8.649, 7.544, 18.125], [8.666, 2.813, 23.34], [1.799, 8.904, 19.545], [6.955, 2.738, 19.893], [5.179, 10.448, 18.049], [6.926, 1.302, 18.422], [5.337, 5.28, 18.206], [1.666, 2.812, 23.336], [6.925, 9.36, 23.712], [3.555, 7.634, 15.798], [8.76, 2.324, 18.1], [3.421, 6.92, 23.759], [1.506, 2.279, 18.044], [3.341, 5.116, 20.053], [2.056, 3.497, 16.461], [10.333, 0.96, 18.16], [3.673, 6.657, 17.62], [10.418, 1.666, 23.76], [3.419, 5.477, 22.234], [8.67, 6.591, 21.948], [3.426, 1.185, 18.314], [1.571, 3.738, 19.664], [8.668, 1.344, 21.947], [10.404, 6.379, 18.484], [1.637, 9.657, 14.695], [3.424, 9.363, 23.71], [10.423, 6.918, 23.763], [1.753, 10.262, 18.121], [8.695, 9.058, 19.622], [5.177, 9.311, 21.754], [5.169, 1.34, 21.95], [10.421, 5.237, 20.153], [8.672, 8.064, 23.337], [6.918, 5.476, 22.237], [6.909, 10.467, 20.099], [3.48, 10.38, 20.094], [3.418, 0.227, 22.233], [6.909, 4.109, 23.714], [1.675, 9.312, 21.749], [3.293, 2.611, 19.797], [5.166, 2.815, 23.338], [10.418, 2.626, 19.973], [6.942, 7.879, 19.91], [5.218, 9.092, 19.544], [8.66, 4.063, 21.756], [6.923, 6.917, 23.765], [1.666, 4.061, 21.753], [5.032, 3.864, 19.65], [10.411, 4.109, 23.71], [3.414, 4.112, 23.711], [6.881, 1.956, 16.321], [10.469, 7.922, 19.837], [7.198, 5.755, 12.392], [3.183, 8.717, 14.353], [9.961, 10.132, 13.399], [1.677, 7.307, 18.032], [9.539, 2.876, 14.305], [2.768, 4.615, 12.527], [5.335, 0.973, 15.409], [7.653, 2.527, 13.685], [3.327, 1.913, 16.364], [6.9, 3.984, 16.173], [0.733, 3.472, 15.089], [8.423, 7.197, 15.504], [8.393, 8.068, 12.823], [5.16, 2.423, 18.253], [5.233, 5.219, 12.411], [6.955, 6.451, 18.524], [1.025, 4.704, 17.931], [6.947, 6.033, 16.26]]}, "structure_after_r2SCAN": {"cell_angstrom": [10.5, 10.5, 29.0], "elements": "O Si O O Si O O O Si O O O Si Si O O Si O O Si Si Si O O O O O O O Si Si O O Si O Si Si O Si O O O O O O O Si O O Si O Si O Si O Si O O O Si O O O Si O O Si Si O O O O O O Hf O O Hf O Hf O Hf O O Hf O O O O O O Hf O O Hf Hf O O Hf O Hf O O O O O O Hf Hf Hf O Hf O Hf Hf O Hf O O O O Hf O O O Hf Hf O O Hf O O O Hf O O Hf O O O Hf O O O O O Ta O O Hg Hg Hg O O Hg O Hg O O Hg Ta O O", "tags": "1110100111100111100000000110110111001101000010001111101001101001000010112221222212112121221121211111221121111122211211221122122112221211122212211111111111111111111", "positions_angstrom": [[8.661, 4.35, 17.778], [0.085, 9.452, 14.735], [5.943, 6.128, 9.141], [5.727, 4.44, 7.323], [3.009, 8.532, 10.963], [9.86, 3.636, 5.924], [4.069, 10.345, 7.662], [7.472, 7.654, 10.295], [1.954, 0.796, 10.633], [6.911, 3.86, 9.7], [3.429, 4.203, 16.143], [3.89, 1.062, 5.32], [5.192, 7.603, 6.108], [7.164, 1.442, 12.488], [0.926, 5.046, 10.056], [3.281, 5.669, 9.06], [1.741, 6.194, 9.246], [2.062, 2.992, 5.672], [9.553, 6.292, 6.082], [6.739, 4.906, 8.481], [4.602, 10.347, 6.117], [10.162, 10.208, 6.549], [0.714, 2.523, 7.86], [4.682, 3.587, 5.235], [3.867, 2.398, 7.578], [10.405, 0.12, 15.82], [3.003, 1.571, 11.668], [0.279, 1.008, 5.752], [8.886, 2.284, 8.883], [8.438, 8.613, 9.411], [3.622, 2.554, 5.959], [1.847, 7.57, 10.089], [5.521, 1.457, 12.538], [8.839, 9.459, 12.282], [6.201, 0.14, 6.284], [4.479, 6.776, 8.951], [7.963, 6.842, 11.617], [0.488, 1.458, 10.366], [4.22, 1.172, 8.604], [2.713, 0.961, 9.245], [7.399, 4.626, 5.347], [4.439, 8.884, 5.41], [8.222, 4.952, 7.794], [5.248, 6.187, 5.313], [5.134, 1.304, 9.924], [1.017, 6.368, 7.789], [5.783, 4.693, 5.731], [9.318, 7.638, 8.417], [9.44, 6.308, 11.218], [10.326, 4.969, 11.245], [4.219, 9.789, 11.463], [4.482, 0.866, 11.41], [1.834, 9.745, 11.068], [8.778, 4.847, 6.248], [7.62, 10.427, 12.758], [7.301, 9.563, 6.787], [8.658, 9.953, 6.008], [0.537, 4.717, 12.664], [3.008, 7.661, 12.416], [10.303, 7.266, 7.173], [7.633, 1.748, 11.005], [10.142, 0.188, 8.104], [4.367, 7.405, 7.478], [8.177, 2.971, 10.142], [7.586, 9.566, 8.39], [0.325, 8.695, 6.519], [10.347, 1.604, 8.871], [0.586, 2.57, 6.244], [9.284, 3.751, 10.999], [6.732, 8.081, 6.385], [9.133, 9.482, 10.659], [4.269, 7.901, 10.071], [8.737, 8.475, 21.334], [5.238, 5.753, 21.533], [1.739, 7.227, 22.918], [5.553, 6.925, 17.514], [3.48, 0.831, 23.342], [10.485, -0.61, 21.812], [5.231, 3.223, 21.336], [10.485, 4.639, 21.819], [10.009, 8.006, 15.14], [5.24, 7.226, 22.923], [3.616, 7.089, 19.121], [8.635, 9.586, 17.732], [6.986, -0.611, 21.82], [4.632, 9.23, 14.232], [6.984, 0.828, 23.348], [6.993, 4.459, 19.676], [10.488, 8.522, 23.286], [1.736, 5.752, 21.531], [10.444, 9.591, 19.624], [8.782, 2.936, 19.241], [1.735, 0.503, 21.526], [8.725, 6.786, 17.706], [8.732, 1.975, 22.923], [1.817, 8.108, 19.163], [7.01, 1.924, 19.504], [5.25, 9.667, 17.65], [7.002, 0.516, 18.04], [5.417, 4.486, 17.776], [1.732, 1.974, 22.92], [6.991, 8.522, 23.296], [3.494, 6.867, 15.498], [8.787, 1.58, 17.723], [3.488, 6.082, 23.342], [1.677, 1.55, 17.614], [3.398, 4.318, 19.551], [2.209, 2.704, 15.99], [10.434, 0.275, 17.876], [3.718, 5.865, 17.273], [10.484, 0.828, 23.344], [3.486, 4.639, 21.817], [8.737, 5.753, 21.532], [3.506, 0.377, 17.994], [1.676, 2.98, 19.238], [8.735, 0.505, 21.53], [10.457, 5.598, 18.073], [1.713, 9.21, 14.586], [3.49, 8.525, 23.294], [10.489, 6.08, 23.347], [1.797, 9.522, 17.767], [8.766, 8.268, 19.223], [5.243, 8.473, 21.337], [5.236, 0.501, 21.534], [10.507, 4.392, 19.704], [8.739, 7.226, 22.92], [6.985, 4.638, 21.821], [6.972, 9.635, 19.673], [3.556, 9.562, 19.675], [3.485, -0.611, 21.816], [6.976, 3.271, 23.297], [1.742, 8.474, 21.333], [3.38, 1.804, 19.468], [5.232, 1.977, 22.922], [10.51, 1.798, 19.467], [7.013, 7.062, 19.487], [5.283, 8.28, 19.145], [8.726, 3.225, 21.339], [6.99, 6.079, 23.348], [1.732, 3.224, 21.337], [5.15, 3.069, 19.234], [10.478, 3.271, 23.293], [3.481, 3.274, 23.294], [6.976, 1.324, 15.982], [10.515, 7.084, 19.454], [7.04, 5.728, 12.268], [3.185, 8.167, 14.218], [10.088, 9.892, 13.222], [1.722, 6.534, 17.648], [9.818, 2.595, 13.834], [2.619, 4.508, 12.628], [5.468, 0.328, 15.106], [7.811, 2.512, 13.515], [3.441, 1.059, 15.962], [7.018, 3.373, 15.764], [1.233, 2.692, 14.334], [8.434, 6.768, 15.134], [8.284, 7.998, 12.738], [5.206, 1.648, 17.842], [5.093, 5.078, 12.378], [7.027, 5.68, 18.089], [1.124, 3.932, 17.435], [7.074, 5.428, 15.9]]}, "run_times": ["melt and quench of 2 cells with the learned potential PET-MAD, 64 runs (163 atoms): 2,090 to 4,747 s each on 4 vCPUs (AMD EPYC, Intel Xeon).", "r²SCAN relaxation, 121 runs (163 atoms): 178 to 1,068 s each on 16 vCPUs (AMD EPYC, Intel Xeon).", "HSE06 single point, 3 runs (163 atoms): 569 to 988 s each on 16 vCPUs (AMD EPYC, Intel Xeon)."]}